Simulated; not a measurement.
{"formula": "La2Mg2Al15", "space_group": "R-3m", "property": "optical response and colour of a metal", "method": {"name": "r²SCAN", "program": "dft", "known_error": "In our tests on 21 metals, its reflectance near 633 nm missed the measured one by 4 percentage points in the median, but by 19 to 28 in copper, TiN and AuAl₂, and in an earlier test by 38 in VN."}, "notes": ["The spectrum is that of independent particles, without local fields or spin–orbit coupling. The free electrons' damping isn't calculated, but taken as 0.1 eV. The transitions between bands are smeared by 0.1 eV, and their lifetimes, which would smooth peaks and dips, are left out.", "A reflectance is a flat surface's at normal incidence, and the colour is that of its mirror reflection in daylight. They and ε are means over polarisations. The film is free-standing and has that mean ε, and the sunlight is AM1.5G. The sphere is far smaller than the wavelength, and a value for a range is a mean over photon energy.", "r²SCAN misplaces the f levels of La, so the transitions from or to them are unreliable.", "The lowest plasmon is taken as the first energy at which ε₁ rises through zero with an ε₂ under 2, or under 5 if that zero is sharp. The strongest peak of energy loss can lie far higher. Over 8 eV ε₁ often grazes zero, so the plasmon can be many eV wide, and another zero could have counted. Its energy hasn't been tested against measurement."], "structure": {"cell": {"a": 9.483, "c": 13.825}, "sites": [["La", "6c", 0, 0, 0.3475], ["Mg", "6c", 0, 0, 0.1024], ["Al", "9d", 0.5, 0, 0.5], ["Al", "18f", 0.2931, 0, 0], ["Al", "18h", 0.1651, 0.8349, 0.4851]], "relaxed_in": "r²SCAN", "starting_structure": "a calculated one from the Alexandria database"}, "values": {"unscreened_plasma_energy_of_free_electrons_eV": 4.96, "least_unscreened_plasma_energy_over_polarisations_eV": 4.49, "polarisation_of_plasmon_and_onset": "along c", "lowest_plasmon_eV": 13.91, "interband_onset_eV": null, "reflectance_percent": {"450 nm": 74, "550 nm": 78, "633 nm": 78, "650 nm": 78}, "permittivity_at_633_nm": {"ε1": -28, "ε2": 31}, "interband_ε2": {"0.5 eV": 185, "0.75 eV": 112, "1 eV": 69, "1.25 eV": 59, "1.5 eV": 48, "2 eV": 29, "3 eV": 15, "5 eV": 3.9}, "plasmonic_quality_−ε1/ε2_at_633_nm": 0.9, "colour_CIELAB": {"L*": 91, "a*": -1, "b*": 3, "C*": 3}, "sunlight_absorbed_by_an_opaque_piece_percent": 21, "daylight_through_a_10_nm_film_percent": 12, "width_of_hyperbolic_range_eV": 0.0, "absorption_of_a_small_sphere_in_water_um2_per_um3": {"400 to 700 nm": 8.0, "700 to 1350 nm": 2.0}, "mean_interband_ε2_from_800_to_2500_nm": 85}, "ground_state": {"method": "r²SCAN", "program": "dft", "energy_above_hull_meV_per_atom": 6, "magnetic_order": "none"}, "notes_on_the_results": {"notes": ["The free electrons' plasma energy is 4.96 eV (4.5 across c and 5.8 along c). The plasmon is given for light polarised along c, where the crystal conducts best. With the transitions between bands, the lowest plasmon lies at 13.91 eV, where that polarisation's ε₁ rises through zero and ε₂, with the free electrons' part, is 0.08.", "For light polarised along c, the ε₂ of the transitions between bands is already over 1 at 0.3 eV, the lowest energy that is looked at, so no onset is given. A clear window, in which it stays under 1 just above the plasmon, is looked for only where the plasmon lies under 5 eV.", "At 633 nm, depending on the polarisation, it reflects 76% across c and 81% along c, a contrast of 5 points.", "The absorption of a small sphere of it in water has no strong, clear peak between 0.5 and 5 eV, but rises to 65 μm² per μm³ by 5 eV. The sphere's plasmon needs ε₁ near −3.5 and a small ε₂."]}, "run_times": {"this_property": ["r²SCAN single point with independent-particle optics (19 atoms, 175 k-points, 174 bands, k·p interpolation between the k-points): 2.3 min on 4 vCPUs (AMD EPYC)."]}}